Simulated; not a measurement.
{"formula": "TiF3", "space_group": "R-3c", "property": "relaxed structure and ground state", "method": {"name": "HSEsol", "program": "dft", "in_general": "The crystal is relaxed with density functional theory in a plane-wave PAW code, using HSEsol, a hybrid of PBEsol with a quarter of exact exchange at short range, with spin. DFT starts from a learned potential's guess (PET-MAD or PET-OMat) where that lies near the starting structure, and from the starting structure too where the guess goes far. A few collinear magnetic orders are tried wherever a moment survives, and the relaxation keeps the starting symmetry unless such an order lowers it. All this is at 0 K, for perfectly ordered crystals, without zero-point energy, spin–orbit coupling, a Hubbard U or long-range dispersion forces. Here r²SCAN relaxes each crystal first and searches its magnetic orders. HSEsol then relaxes it again on a coarser k-mesh, and its energy is corrected to the usual mesh by the change that r²SCAN shows between the two. In HSE06, where we tested it, that leaves an error of about 2 meV per atom in an insulator, and up to 20 in a metal. Where both functionals give a crystal no moments and a gap of over 0.15 eV, and r²SCAN shows that the coarser mesh displaces its structure, that is corrected in the same way.", "caveats": ["HSEsol keeps HSE06's screening length, which HSE06's authors chose partly by its agreement with 13 solids' measured band gaps, and this crystal may have been among them."]}, "caution": "Some of these results are doubtful; see the notes after them.", "values": {"volume_Å3_per_atom": 14.87, "density_g_per_cm3": 2.93, "formation_energy_eV_per_atom": -3.661, "band_gap_eV": 2.23, "least_direct_gap_eV": 2.27, "magnetic_order": "ferromagnetic", "net_spin_moment_μB_per_formula_unit": 1.0, "largest_atomic_spin_moment_μB": 0.7}, "structure": {"cell": {"a": 5.52, "c": 13.528}, "sites": [["Ti", "6b", 0, 0, 0], ["F", "18e", 0.4851, 0, 0.25]], "relaxed_in": "HSEsol", "starting_structure": "a measured one from the Crystallography Open Database", "before_relaxation": {"space_group": "R-3c", "cell": {"a": 5.434, "c": 13.642}, "sites": [["Ti", "6b", 0, 0, 0], ["F", "18e", 0.4397, 0, 0.25]]}}, "measured": ["Measured at an unlisted temperature: a = 5.434 Å and c = 13.642 Å (Hoppe and Becker, Zeitschrift für anorganische und allgemeine Chemie 568, 126, 1989; COD 1540115). The relaxed volume is 2.3% larger. In the measured cell, the relaxed fractional coordinates put every atom within 0.25 Å of its measured place."], "notes_on_the_results": {"notes": ["Relaxed TiF₃: space group R-3c, 8 atoms in the primitive cell, 14.87 Å³ per atom, 2.93 g/cm³", "Neighbours: Ti has 6 F at 1.95 Å [TiF₆ octahedron]. F has 2 Ti at 1.95 Å (175° apart). The shortest Ti–Ti distance is 3.90 Å.", "DFT ends in this structure both from the starting structure and from a learned potential's guess. Those two relaxations were in r²SCAN, from whose result HSEsol went on.", "Formation energy: −3.661 eV per atom, from ω-Ti (space group P6/mmm, ferrimagnetic in the lowest state that our search found in HSEsol, unlike the real metal; HSEsol puts this form 27 meV per atom lower than hcp Ti) and F₂ molecules.", "Magnetism: undecided, since HSEsol can't rank its best parallel and opposed orders. The results here are for the one that is ferromagnetic, with a net moment of 1.00 μB per formula unit (μ₀M = 0.196 T). The pairs that F bridges at over 140° are Ti–F–Ti at 3.90 Å (175°). The moments within atomic spheres, whose radii are about 0.4 of each atom's shortest bond and so grow with it, are Ti 0.70 μB. r²SCAN searched the magnetic orders from 18 collinear starts, and its best with opposed spins was then relaxed in HSEsol too. In HSEsol that lies 0.9 meV per Ti above parallel spins, which is too little to rank them. In r²SCAN itself, the best order with opposed spins lies 6.9 meV per Ti above parallel spins.", "This order strains the crystal by up to 0.4% and shifts atoms by up to 0.09 Å, which is averaged out in the structure above. Before that averaging, Ti has 6 F (2 at 1.90, 2 at 1.96 and 2 at 2.00 Å).", "HSEsol began from r²SCAN's result, and ran on a coarser k-mesh. r²SCAN makes this crystal a metal, unlike HSEsol, so it can't correct the energy for that mesh, which may leave it off by a few meV per atom.", "r²SCAN had relaxed the crystal to 14.26 Å³ per atom.", "Band gap (HSEsol): 2.23 eV, indirect, from the zone-boundary point k = (0, 0.5, 1) to Γ. Both edges belong to the majority spin. The least direct gap within one spin is 2.27 eV, at the zone-boundary point k = (0, 0.5, 1). Here k is in the reciprocal axes of the conventional cell. On this structure r²SCAN has no gap."]}, "run_times": {"this_calculation": ["r²SCAN single point, 16 runs: from 3 s (8 atoms, 196 k-points, light settings) to 39 s (16 atoms, 32 k-points, spin-polarised) on 4 vCPUs (AMD EPYC), summing to 2.5 min.", "r²SCAN single point, 15 runs (spin-polarised): from 6 s (16 atoms, 108 k-points, light settings) to 52 s (32 atoms, 108 k-points) on 16 vCPUs, summing to 3.8 min.", "r²SCAN relaxation, 8 runs (spin-polarised): from 8 s (8 atoms, 9×9×9 k-mesh, 5 steps) to 2.4 min (32 atoms, 54 k-points, 13 steps) on 16 vCPUs, summing to 5.2 min.", "r²SCAN single point (8 atoms, 108 k-points, spin-polarised): 14 s on 4 vCPUs (AMD EPYC).", "r²SCAN relaxation (8 atoms, 5×5×5 k-mesh, spin-polarised, 9 steps): 40 s on 4 vCPUs (AMD EPYC).", "HSEsol single point, 4 runs (spin-polarised): from 37 s (8 atoms, 4×4×4 k-mesh) to 5.0 min (16 atoms, 32 k-points) on 16 vCPUs (AMD EPYC), summing to 9.9 min.", "PBEsol+U single point, 4 runs (spin-polarised): from 3 s (8 atoms, 3×3×3 k-mesh) to 5 s (16 atoms, 12 k-points) on 4 vCPUs (AMD EPYC), summing to 16 s.", "PBEsol+U search for the lowest filling of the orbitals, 2 runs (spin-polarised, light settings): 10 s (8 atoms, 3×3×3 k-mesh) and 35 s (16 atoms, 12 k-points) on 4 vCPUs (AMD EPYC).", "HSEsol relaxation, 2 runs (spin-polarised, 13 steps): 28 min (8 atoms, 4×4×4 k-mesh) and 59 min (16 atoms, 32 k-points) on 16 vCPUs (AMD EPYC).", "r²SCAN single point with band energies, 2 runs (8 atoms, 9×9×9 k-mesh, spin-polarised): 19 s (bands at 477 k-points) and 37 s (bands at 10 k-points) on 16 vCPUs.", "HSEsol single point with band energies (8 atoms, 5×5×5 k-mesh, bands at 2 k-points, spin-polarised): 93 s on 16 vCPUs (AMD EPYC).", "Together these used 29 vCPU-hours."]}}